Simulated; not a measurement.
{"formula": "Bi3O2Se3", "space_group": "I4/mmm", "property": "band gap", "method": {"name": "HSE06, without phonons or spin–orbit coupling, but for the values that name the coupling", "program": "dft", "known_error": "In our tests on 56 compounds of Tl, Pb or Bi, HSE06 without spin–orbit coupling missed the measured gap by 0.5 eV on average, and was usually too wide."}, "notes": ["HSE06's band edges were sought on its k-mesh, at points where the ground state's bands lie at or near their edges, and where its own levels pointed to a narrower gap. So a place that symmetry doesn't fix is usually taken from those bands, and is only rough.", "The change that spin–orbit coupling makes to the gap is from HSE06 made self-consistent with it.", "The gap with the coupling is the one to compare with measurement.", "In our tests on 16 gaps under 4 eV, HSE06 with the coupling was 0.2 eV narrower than measured on average, and it can be 1 eV narrower in an ionic crystal.", "Coordinates of k are in the reciprocal axes of the conventional cell.", "The remaining notes are on the crystal's structure and ground state.", "The ground state's two gaps alone don't show whether spin–orbit coupling has inverted the bands."], "caution": "Some of these results are doubtful; see the notes after them.", "structure": {"cell": {"a": 4.017, "c": 44.73}, "sites": [["Bi", "4e", 0, 0, 0.0579], ["Bi", "4e", 0, 0, 0.2049], ["Bi", "4e", 0, 0, 0.3869], ["O", "8g", 0, 0.5, 0.0856], ["Se", "4e", 0, 0, 0.146], ["Se", "4e", 0, 0, 0.2825], ["Se", "4e", 0, 0, 0.4738]], "relaxed_in": "r²SCAN+rVV10", "starting_structure": "a calculated one, made by putting other elements into a structure from the Materials Project or the Crystallography Open Database and relaxing it with the learned potential PET-OMat"}, "values": {"band_gap_eV": 0.89, "gap_type": "indirect, but nearly direct", "valence_top_at": "zone-boundary point k = (0.5, 0, 0.5)", "conduction_bottom_at": "near k = (0.46, 0, 1)", "least_direct_gap_eV": 0.91, "least_direct_gap_at": "near k = (0.46, 0, 1)", "band_gap_with_spin_orbit_eV": 0.38, "gap_type_with_spin_orbit": "direct, or nearly so", "least_direct_gap_with_spin_orbit_eV": 0.38}, "ground_state": {"method": "r²SCAN+rVV10", "program": "dft", "energy_above_hull_meV_per_atom": 39, "band_gap_eV": 0.59, "band_gap_with_spin_orbit_eV": 0.13, "magnetic_order": "none"}, "notes_on_the_results": {"notes": ["At their nearest, the two edges' k-points lie 0.10 Å⁻¹ apart.", "In so narrow a gap the coupling may have inverted the bands, which this calculation doesn't check."]}, "run_times": {"this_property": ["HSE06 single point with band energies, 2 runs (16 atoms, bands at 3 k-points): 37 s (49 k-points) and 37 s (25 k-points) on 16 vCPUs (AMD EPYC).", "HSE06+SOC single point with band energies, 4 runs (16 atoms, 25 k-points): from 4.1 min (bands at 3 k-points) to 7.8 min (bands at 11 k-points) on 16 vCPUs (AMD EPYC), summing to 25 min.", "Together these used 7.1 vCPU-hours."]}}